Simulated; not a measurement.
{"formula": "V3Br8", "space_group": "R-3m", "property": "orbital make-up of the electronic states", "method": {"name": "r²SCAN+U+rVV10 (U = 1 eV on V), with Löwdin's projections of the states", "program": "our DFT code", "known_error": "In our tests on eleven compounds of Cr to Ni, VASP's U, which acts on other orbitals than our DFT code's, gave the d states 1 to 9 points more of the valence edge, in one made the lowest empty state another band's, and moved the d states' centre up by up to 0.4 eV and the anion's p down by up to 0.6 in the five where those were compared, while another choice of orbitals often changes a share by 10 to 60% of itself."}, "notes": ["Our DFT code projects the states on free atoms' orbitals, made orthogonal by Löwdin's method, and our own script averages over energy, so counts and shares are approximate.", "A shell's centre is the mean energy of the middle 80% of its filled states, over all its element's atoms, and its marks are the means around their 10% and 90% points. Its count includes its share of the bonds, so a formally empty shell has one too.", "Energies are from the Fermi level, and states are counted down to −17 eV. A shell may have gaps between its marks, so its centre is a mean and needn't be a level. Weight in a distant band can pull a mark far out, and the centre too.", "The U lowers the filled states of the shell that it acts on and raises the empty ones, so these figures depend on its size.", "Densities of states are of both spins, and are converged to about 5%, except beside narrow peaks and in dips. Those at the Fermi level are averaged over about 0.1 eV, so beside a steep edge they take in its tail.", "The rest of the states lies in shells that aren't named, such as most elements' outer s, or in no orbital, as between the atoms. Most metals' empty p shells aren't projected on, so their neighbours' counts and shares take in part of that weight.", "These states are calculated without spin–orbit coupling, which would split Br 4p.", "The remaining notes are on the crystal's structure and ground state.", "r²SCAN+U+rVV10 can choose the wrong magnetic order, or give one to a crystal that really has none."], "caution": "The crystal's structure or ground state is in some doubt; see the notes after the results.", "structure": {"cell": {"a": 7.458, "c": 36.568}, "sites": [["V", "18h", 0.1666, 0.8334, 0.4164], ["Br", "6c", 0, 0, 0.2086], ["Br", "6c", 0, 0, 0.3751], ["Br", "18h", 0.1611, 0.8389, 0.5449], ["Br", "18h", 0.1616, 0.8384, 0.7111]], "relaxed_in": "r²SCAN+U+rVV10 (U = 1 eV on V)", "starting_structure": "a guess, made by putting other elements into another crystal's structure, and relaxing or resizing it with learned potentials"}, "values": {"filled_shells": {"V 3d": {"electrons_per_atom": 3.6, "centre_eV": -2.14, "lower_mark_eV": -4.5, "upper_mark_eV": -0.7}, "Br 4p": {"electrons_per_atom": 5.4, "centre_eV": -3.3, "lower_mark_eV": -4.9, "upper_mark_eV": -1.6}}, "states_at_the_fermi_level_per_eV_per_atom": 0.58, "mean_states_per_eV_per_atom_in_ranges_from_the_fermi_level": {"−1.5 to 0 eV": 0.46, "−0.3 to 0 eV": 0.32, "0 to 0.3 eV": 0.48, "0 to 1.5 eV": 0.12}, "shares_at_the_fermi_level_percent": {"V 3d": 76, "Br 4p": 23, "the rest": 1}, "states_at_the_fermi_level_per_eV_per_atom_of_its_element": {"V 3d": 1.61, "Br 4p": 0.18}}, "ground_state": {"method": "r²SCAN+U+rVV10", "program": "our DFT code", "energy_above_hull_meV_per_atom": 13, "magnetic_order": "ferromagnetic", "kind_of_order_is_decided_in_this_method": false}, "notes_on_the_results": {"notes": ["Within 1.5 eV of the Fermi level the density of states, per eV and atom and averaged over about 0.1 eV, is highest (1.49) at −1.15 eV. It stays above half of that from −1.28 to −0.98 eV. Within 1.5 eV of the Fermi level it is lowest (0.000) at +1.10 eV.", "The remaining notes are on the crystal's structure and ground state.", "The magnetic order is undecided, since the lowest states are too close to rank with confidence.", "The electrons with a U may settle in several states, and this is the lowest that a search found in this cell.", "The ground state's Fermi level lies about 0.2 eV above a gap of about 0.6 eV, with 2 electrons between them for every 22 atoms.", "The crystal comes out as a metal with its U, which suits insulators: a U favours moments, and an order of charges or orbitals that would open a gap can be missed."]}, "run_times": {"this_property": ["Our DFT code, r²SCAN+U+rVV10 single point with density of states (22 atoms, 6×6×6 k-mesh, 11×11×11 k-mesh for the density of states, spin-polarised): 2.7 min on 16 vCPUs (AMD EPYC)."]}}